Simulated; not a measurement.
{"formula": "Li2Zn(CO3)2", "space_group": "R-3", "property": "Bader charges", "method": {"name": "r²SCAN, with Bader's analysis of the density", "program": "our DFT code", "known_error": "In our tests on over 100 crystals, our DFT code's and VASP's mean charges of an element differed by 0.01 e in the median, and by about 0.3 e at most, in perchlorates, where our DFT code's match a calculation with all the electrons."}, "notes": ["A Bader charge is not an oxidation state: in a salt it's usually smaller, and in an alloy it also counts how the atoms share the space.", "Our own script averages the atoms' charges, and gives any maximum of the density on a bond between two like atoms of a non-metal or metalloid to those atoms.", "The remaining notes are on the crystal's structure and ground state.", "The gap in r²SCAN is typically 20 to 30% too narrow, by our tests."], "values": {"mean_charges_e": {"Li": 0.91, "Zn": 1.45, "C": 2.37, "O": -1.33}, "mean_basin_volumes_Å3": {"Li": 3.2, "Zn": 8.6, "C": 2.8, "O": 13.2}}, "structure": {"cell": {"a": 4.686, "c": 15.776}, "sites": [["Li", "6c", 0, 0, 0.2007], ["Zn", "3a", 0, 0, 0], ["C", "6c", 0, 0, 0.4131], ["O", "18f", 0.0192, 0.2838, 0.5856]], "relaxed_in": "r²SCAN", "starting_structure": "a calculated one, made by putting other elements into a structure from the Materials Project or the Crystallography Open Database and relaxing it with the learned potential PET-OMat"}, "ground_state": {"method": "r²SCAN", "program": "our DFT code", "energy_above_hull_meV_per_atom": 19, "magnetic_order": "none"}, "run_times": {"this_property": ["Our DFT code, r²SCAN single point with Bader charges (11 atoms, 432 k-points): 14 s on 4 vCPUs (Intel Xeon)."]}}